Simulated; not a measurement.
{"formula": "CuHg2BSe4", "space_group": "I-4", "property": "surface energy and work function", "of": {"face": "(1 1 0)", "terminations": ["Se, with CuHg at 0.38 Å beneath it as cut", "Se, with HgB at 0.16 Å beneath it as cut"]}, "method": {"name": "r²SCAN on a slab", "program": "dft", "known_error": "In our r²SCAN tests, work functions were 0.2 eV too low on average and up to 0.7 (37 faces of 16 crystals), and five elements' mean surface energies within 21% of measurement; compounds' are untested."}, "notes": ["The surface stress is rough: in our test on one face of a metal, it went from 0.8 to 1.9 N/m with the mesh and the thickness.", "The cut breaks 4.5 Hg–Se (2.66 to 2.73 Å), 2.3 B–Se (2.08 Å) and 2.3 Cu–Se (2.40 Å) bonds per nm², for the two new faces together.", "The slab's two sides differ, so its energy and stress are their means, and any pair of numbers is in the order of the terminations.", "The slab is bare and stoichiometric. A learned potential (PET-OMat) chose its cut and starting positions, from which r²SCAN relaxed it, with its middle held. A reconstruction may have been missed, and no other thickness was tried.", "The values leave out spin–orbit coupling.", "The remaining notes are on the crystal's structure and ground state.", "r²SCAN puts Cu's and Ag's filled d levels too high, so such a compound's gap is typically 0.6 to 1.1 eV too narrow, and can close."], "caution": "Some of these results are doubtful; see the notes after them.", "structure": {"cell": {"a": 5.775, "c": 10.766}, "sites": [["Cu", "2a", 0, 0, 0], ["Hg", "2b", 0, 0, 0.5], ["Hg", "2c", 0, 0.5, 0.25], ["B", "2d", 0, 0.5, 0.75], ["Se", "8g", 0.1837, 0.2766, 0.8656]], "relaxed_in": "r²SCAN", "starting_structure": "a calculated one from the Alexandria database", "slab": {"atoms": 24, "thickness_A": 12.3, "surface_cell": {"a": 6.76, "b": 6.76, "gamma": 105.6}}}, "values": {"mean_surface_energy_J_per_m2": 0.28, "work_function_eV": [5.22, 4.51], "mean_tensile_surface_stress_averaged_over_directions_N_per_m": 0.4, "outer_atoms_move_out_from_slab_middle_A": [{"Se": 0.22}, {"Se": 0.08}]}, "ground_state": {"method": "r²SCAN", "program": "dft", "energy_above_hull_meV_per_atom": 38, "magnetic_order": "none"}, "notes_on_the_results": {"notes": ["The slab has a gap of 0.13 eV, at whose middle the Fermi level is taken.", "The atoms of so soft a crystal can stay where the learned potential left them, with forces under the limit, so the outer atoms' moves are unsure."]}, "run_times": {"this_property": ["The learned potential PET-OMat, first guess at the structure, which DFT may not use (8 atoms): 9 s on 4 vCPUs (AMD EPYC).", "The learned potential PET-OMat, screening and relaxations of candidate slabs, 3 runs (at most 112 atoms): from 90 s (1 face) to 6.0 min (14 faces) on 16 vCPUs, summing to 9.8 min.", "r²SCAN relaxation in a fixed cell, 4 runs (cell with vacuum): from 68 s (24 atoms, 49 k-points, 6 steps) to 9.6 min (96 atoms, 12 k-points, 11 steps) on 16 vCPUs (AMD EPYC), summing to 16 min.", "r²SCAN single point, 8 runs: from 38 s (8 atoms, 1,024 k-points) to 5.6 min (96 atoms, 20 k-points, cell with vacuum) on 16 vCPUs (AMD EPYC), summing to 15 min.", "r²SCAN single point with band energies, 2 runs (cell with vacuum): 78 s (24 atoms, 64 k-points, bands at 20 k-points) and 3.8 min (48 atoms, 40 k-points, bands at 22 k-points) on 16 vCPUs (AMD EPYC).", "Together these used 12 vCPU-hours.", "These runs were for 4 cuts of its faces together."]}}